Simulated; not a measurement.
{"formula": "CdSiAs2", "space_group": "I-42d", "property": "an insulator's quasiparticle gap, as photoemission measures it", "method": {"name": "G₀W₀, starting from the crystal as relaxed in r²SCAN", "program": "dft", "settings": {"start": "HSE06"}, "as_run": ["G₀W₀ from HSE06, by the DFT code, on the structure that r²SCAN relaxed in the DFT code, with the screening's full dependence on frequency and without spin–orbit coupling or phonons."], "by_quantity": ["band gap, least direct gap: G₀W₀ from HSE06"], "in_general": "One step of many-body perturbation theory corrects a starting functional's band edges for screened exchange and correlation. Excitons, phonons and spin–orbit coupling, which usually lower absorption edges, are left out. Started from r²SCAN it averaged 0.1 eV above 24 simple solids' measured gaps, and started from HSE06 0.3, scattering by 0.2. From r²SCAN, shallow filled d levels left gaps too narrow, by 1.4 eV in CuCl and 0.5 in ZnO, probably partly because our basis is incomplete. The DFT code calculates the quasiparticle levels. Our own scripts extrapolate them in plane waves and k-points, interpolate the corrections onto the crystal's denser bands, and for heavy atoms may estimate spin–orbit coupling from its effect in r²SCAN.", "caveats": ["Those differ slightly, which adds to the error of any difference between the runs, and can by itself fail a check."]}, "notes": ["G₀W₀ from HSE06, by the DFT code, on the structure that r²SCAN relaxed in the DFT code, with the screening's full dependence on frequency and without spin–orbit coupling or phonons."], "structure": {"cell": {"a": 5.918, "c": 10.937}, "sites": [["Cd", "4a", 0, 0, 0], ["Si", "4b", 0, 0, 0.5], ["As", "8d", 0.2905, 0.25, 0.125]], "relaxed_in": "r²SCAN", "starting_structure": "a calculated one from the Materials Project"}, "values": {"band_gap_by_G₀W₀_from_HSE06_in_eV": 1.66, "least_direct_gap_by_G₀W₀_from_HSE06_in_eV": 1.66, "excess_of_the_least_direct_gap_over_the_band_gap_by_G₀W₀_from_HSE06_in_eV": 0}, "notes_on_the_results": {"notes": ["Band gap by G₀W₀: 1.66 eV, direct, at Γ.", "In HSE06, G₀W₀'s two edge states lie 1.43 eV apart. With bare exact exchange in place of HSE06's exchange and correlation they would lie 6.3 eV apart, so screening takes back 4.6 eV. The quasiparticles' weights Z are 0.79 at the top and 0.80 at the bottom.", "Convergence: 64 k-points, with the screening and the empty bands cut off at 100 eV, give an unconverged 1.71 eV. Extrapolating the mesh, from 32 and 64 points, changes that by +0.01 eV. Extrapolating the basis, by runs with harder PAW files and cutoffs of up to 260 eV on a coarser mesh, from r²SCAN, and by a remainder that is fitted to higher cutoffs in small cells, changes it by −0.06 eV. The numerical error is about ±0.06 eV, mostly from the basis.", "Spin–orbit coupling narrows r²SCAN's gap by 0.04 eV."], "on_the_method": {"caveats": ["The numerical error is about ±0.06 eV, mostly from the basis."], "uncertainty_of_the_calculation": {"band gap": "0.06 eV"}}}, "run_times": {"this_calculation": ["G₀W₀@HSE06 quasiparticle energies with their ground state (8 atoms, 32 k-points, 489 bands, 100 eV screening cutoff): 76 s on 4 vCPUs (AMD EPYC).", "G₀W₀@HSE06 quasiparticle energies with their ground state (8 atoms, 4×4×4 k-mesh, 489 bands, 100 eV screening cutoff): 49 s on 16 vCPUs (AMD EPYC).", "G₀W₀@r²SCAN quasiparticle energies with their ground state (8 atoms, 4 k-points, 489 bands, 100 eV screening cutoff): 22 s on 4 vCPUs (Intel Xeon).", "G₀W₀@r²SCAN quasiparticle energies with their ground state, 3 runs (8 atoms, 4 k-points): from 31 s (522 bands, 105 eV screening cutoff) to 19 min (1,877 bands, 260 eV screening cutoff) on 4 vCPUs (AMD EPYC), summing to 21 min.", "r²SCAN single point with band energies, 2 runs (8 atoms, 75 k-points): 13 s (bands at 1 k-point) and 16 s (bands at 10 k-points) on 4 vCPUs (Intel Xeon).", "r²SCAN+SOC single point with band energies (8 atoms, 75 k-points, with a search for the band edges over many further k-points): 22 s on 16 vCPUs (AMD EPYC).", "Together these used 1.9 vCPU-hours."]}}